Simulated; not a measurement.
{"formula": "Li2CuP2O7", "space_group": "C2/c", "property": "band gap", "method": {"name": "HSE06, without phonons or spin–orbit coupling", "program": "dft", "known_error": "In our tests on nine magnetic oxides of copper, HSE06's gap was always wider than the measured one, by 1.4 eV on average."}, "notes": ["Excitations within a partly filled d shell can absorb light far below this gap.", "Coordinates of k are in the reciprocal axes of the conventional cell.", "The remaining notes are on the crystal's structure and ground state.", "r²SCAN can choose the wrong magnetic order, or give one to a crystal that really has none."], "caution": "The crystal's structure or ground state is in some doubt; see the notes after the results.", "structure": {"cell": {"a": 15.312, "b": 4.887, "c": 8.625, "beta": 114.77}, "sites": [["Li", "8f", 0.1886, 0.1418, 0.051], ["Cu", "4a", 0, 0, 0], ["P", "8f", 0.1013, 0.3662, 0.3139], ["O", "4e", 0, 0.5301, 0.25], ["O", "8f", 0.0988, 0.153, 0.4419], ["O", "8f", 0.1021, 0.2284, 0.1549], ["O", "8f", 0.1795, 0.4262, 0.8886]], "relaxed_in": "r²SCAN", "starting_structure": "a calculated one from the Materials Project"}, "values": {"band_gap_eV": 4.4, "gap_type": "indirect", "valence_top_at": "zone-boundary point k = (0.5, 0.5, 0)", "conduction_bottom_at": "zone-boundary point k = (1, 0, −0.5)", "least_direct_gap_eV": 4.44, "least_direct_gap_at": "zone-boundary point k = (0.5, 0.5, 0)", "sizes_of_the_largest_moments_within_atomic_spheres_μB": {"Cu": 0.77}}, "ground_state": {"method": "r²SCAN", "program": "dft", "energy_above_hull_meV_per_atom": 0, "band_gap_eV": 2.02, "magnetic_order": "antiferromagnetic"}, "notes_on_the_results": {"notes": ["The remaining notes are on the crystal's structure and ground state.", "Learned potentials relaxed some other structures of this formula and put them higher, and DFT didn't calculate them, so one may still be lower."]}, "run_times": {"this_property": ["HSE06 single point with band energies (24 atoms, 36 k-points, bands at 6 k-points, spin-polarised): 81 s on 16 vCPUs (AMD EPYC)."]}}